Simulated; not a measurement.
{"formula": "CrCoP", "space_group": "P-62m", "property": "electric field gradients and quadrupole couplings", "method": {"name": "r²SCAN", "program": "dft", "known_error": "In our tests on 74 crystals, none a known magnet or with a U, 83 quadrupole couplings lay typically 10% from the measured ones, but small ones can be far off, and in four salts with nearly degenerate d orbitals Fe's Mössbauer splittings were mostly 1.6 to 3 times too large."}, "notes": ["The gradients are for atoms at rest. Vzz is the tensor's principal value of largest size. A coupling is the size of eQVzz/h, for the isotope's tabulated quadrupole moment Q (Stone, IAEA, INDC(NDS)-0833, 2021). A site's number counts its element's sites in the structure's order.", "The remaining notes are on the crystal's structure and ground state.", "r²SCAN puts the magnetic metals Cr, Fe and Co too low in energy beside many of their compounds, so one that has been made can seem unstable, most of all where that element is among its competing phases.", "r²SCAN can give a metal moments that are too large, or that the real one lacks, and can choose the wrong order.", "r²SCAN's large moments on Cr made several metals' volumes over 5% too large in our tests."], "caution": "Some of these results are doubtful; see the notes after them.", "values": {"sites": {"Cr": {"Vzz_1e21_V_per_m2": -1.08, "asymmetry": 0.74, "isotope": "53Cr", "quadrupole_coupling_size_MHz": 3.92, "highest_NQR_line_MHz": 2.13}, "Co": {"Vzz_1e21_V_per_m2": 2.31, "asymmetry": 0.21, "Vzz_axis": "at right angles to c", "isotope": "59Co", "quadrupole_coupling_size_MHz": 23.5, "highest_NQR_line_MHz": 5.0}, "P1": {"Vzz_1e21_V_per_m2": -0.6, "asymmetry": 0.4}, "P2": {"Vzz_1e21_V_per_m2": 0.73, "asymmetry": 0.92}}}, "structure": {"cell": {"a": 5.816, "c": 3.524}, "sites": [["Cr", "3f", 0.4125, 0, 0], ["Co", "3g", 0.7459, 0, 0.5], ["P", "1a", 0, 0, 0], ["P", "2d", "1/3", "2/3", 0.5]], "relaxed_in": "r²SCAN", "starting_structure": "a calculated one from the Open Quantum Materials Database"}, "ground_state": {"method": "r²SCAN", "program": "dft", "energy_above_hull_meV_per_atom": 15, "magnetic_order": "antiferromagnetic"}, "notes_on_the_results": {"notes": ["By Löwdin's projections, Co's d orbitals hold 8.01 electrons, and dxy + dx²−y² − (dxz + dyz)/2 − dz² is +0.13, with z along the axis of Vzz. These counts move charge from anions to cations, so they compare only between sites with like neighbours, and to about 0.03 electron. A positive imbalance makes Vzz more positive, but uneven p orbitals, which aren't counted, often outweigh it.", "At Cr, P1 and P2, a coarser mesh of k-points may change the gradient by up to a quarter, or by 0.04 × 10²¹ V/m² where it is small.", "The gradients are those of the magnetic state, whose order, uneven filling of the orbitals or slight distortion can give a site a gradient or an asymmetry that the structure's symmetry forbids. Where it makes a site's atoms differ, the largest is given. Vzz runs from +0.99 to +2.31 at Co and from −1.08 to −0.39 at Cr. An NQR line leaves out the hyperfine field of that order, which would split it.", "Where the asymmetry is near 1, Vzz's sign and axis say little.", "The remaining notes are on the crystal's structure and ground state.", "The crystal lies 15 meV per atom above another structure of this formula, one from the Materials Project in space group Pnma.", "A non-collinear magnetic order, of which none was calculated, is likely to be lower.", "In its magnetic order, a distortion strains the crystal by up to 0.5% and shifts atoms by up to 0.03 Å, which is averaged out in the structure that is given."]}, "run_times": {"this_property": ["r²SCAN single point with electric field gradients, 2 runs (18 atoms, spin-polarised): 2.9 min (440 k-points) and 5.6 min (864 k-points) on 16 vCPUs.", "r²SCAN single point (18 atoms, 750 k-points, spin-polarised): 7.5 min on 16 vCPUs (Intel Xeon).", "Together these used 4.2 vCPU-hours."]}}